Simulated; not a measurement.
{"formula": "Ag3Cd2RuO6", "space_group": "C2/m", "property": "magnetocrystalline anisotropy and orbital moments", "method": {"name": "r²SCAN with spin–orbit coupling, in the projected form, by second variation", "program": "dft", "known_error": "On insulators with first-row d³ or high-spin d⁵ ions in our tests, it missed the measured anisotropy by up to 0.35 meV per magnetic atom. On eight of those in the DFT code, second variation missed by up to 0.13 meV, which was half of that crystal's measured value, and gave the wrong sign for one with a tiny anisotropy. r²SCAN has no unique form for spins that can tilt. On 60 random magnets with small cells, in the DFT code but with older PAW data and coarser k-meshes, the spin–orbit part in its multicollinear form, which we trust less, differed from the projected form's by a median of 21%, and had the other sign for 6. In the projected form, second variation came within 10% of self-consistent runs for 56 of the 58 of those that had both."}, "notes": ["These values belong to the calculated collinear order, which may well not be the real one, and another order would have others.", "With 4d and 5d ions we have set three insulators against measurements, whose sizes are uncertain by a factor of two or three. For SrRu₂O₆ and NaOsO₃ r²SCAN gave the measured easy axis, but a smaller size, by up to about five times, or fifteen with canting left out. For (NH₄)₂ReF₆, with rubidium standing in for its ammonium, it gave about twice the size that a powder's susceptibility suggests, and the other sign.", "The anisotropy is for 0 K, and includes the dipolar energy. We haven't tested the orbital moments against measurements.", "An element's sites are numbered as they come in the structure.", "The remaining notes are on the crystal's structure and ground state.", "A non-collinear magnetic order, of which none was calculated, may be lower.", "r²SCAN can choose the wrong magnetic order, or give one to a crystal that really has none."], "caution": "Some of these results are doubtful; see the notes after them.", "structure": {"cell": {"a": 5.681, "b": 9.861, "c": 6.569, "beta": 107.57}, "sites": [["Ag", "2a", 0, 0, 0], ["Ag", "4g", 0, 0.3504, 0], ["Cd", "4h", 0, 0.1666, 0.5], ["Ru", "2d", 0, 0.5, 0.5], ["O", "4i", 0.151, 0, 0.3285], ["O", "8j", 0.084, 0.3553, 0.3292]], "relaxed_in": "r²SCAN", "starting_structure": "a calculated one from the Alexandria database"}, "values": {"anisotropy_constant_MJ_per_m3": 0.028, "anisotropy_energy_meV_per_magnetic_atom": 0.031, "easy_axis": "[1 0 0.31]", "hard_axis": "[−0.08 0 1]", "direction_is_clear_of_the_known_error": false, "orbital_moments_μB": {"spins along [1 0 0.31]": {"Ru": -0.005, "O1": -0.002, "O2": 0.005}, "spins along b": {"Ru": -0.006, "O1": 0.006, "O2": 0.0}}}, "ground_state": {"method": "r²SCAN", "program": "dft", "energy_above_hull_meV_per_atom": 0, "magnetic_order": "antiferromagnetic"}, "notes_on_the_results": {"notes": ["In the calculated order, spins are opposed in 2/3 of the Ru–Ru pairs at 5.69 Å and in all at 6.57 Å. The real crystal's pattern can be another.", "Spin–orbit coupling is added to the collinear state by second variation. In r²SCAN the spin moments within atomic spheres are Ru ±1.59, O1 ±0.08, O2 ±0.06 μB. Without spin–orbit coupling, and on a rough k-mesh, the gap is about 0.8 eV.", "The easiest direction comes out as [1 0 0.31]. Spins along b cost 0.0310 meV per magnetic atom more, and along [−0.08 0 1], the hardest, 0.0564. The barrier between the first two is K = 0.0283 MJ/m³, to within about 0.0001 from the k-points and their smearing. K is less than semilocal functionals usually miss by in an insulator, so which direction is easier isn't settled.", "In meV per magnetic atom, the energy along b less that along [1 0 0.31] is made of +0.0220 from spin–orbit coupling in second variation and +0.0090 from the dipolar fields between the atoms (without a sample's shape). Half the change in each element's spin–orbit energy is Ag −0.0287, Cd +0.0171, Ru +0.0343, O +0.0003. That splits what two elements cause together equally between them, and would add up to the first part if second order were exact.", "Orbital moments are means over a site's atoms, projected on orthogonalised (Löwdin) atomic orbitals, in second variation, and positive where parallel to the atom's spin.", "The dipolar part is summed over the spin density of the run without spin–orbit coupling. It leaves out each atom's field on itself, taking an atom to be all the points that lie nearest to it. With touching spheres as the atoms, it would be +0.0094 meV per magnetic atom, in place of +0.0090.", "In its projected form, r²SCAN sees the spin density only along the direction that is being tested, so a tilt of the spins away from that direction has no exchange field.", "The finest k-mesh has 400 points, with a smearing of 0.05 eV. The directions are compared by their free energies at that smearing. The PAW data and the cutoff, of 594 eV, are the defaults of the DFT code.", "The remaining notes are on the crystal's structure and ground state.", "Without a U, the gap in r²SCAN of a compound with moments on an open d shell can be several times too narrow.", "The ground state leaves out spin–orbit coupling, which is strong on Ru, and can change or remove the moments, and with them the order and any gap."]}, "run_times": {"this_property": ["r²SCAN single point (24 atoms, 50 k-points, spin-polarised): 65 s on 8 vCPUs (Intel Xeon).", "NumPy and SciPy, dipolar sum over the spin density: 25 s on 8 vCPUs (Intel Xeon).", "r²SCAN single point with force-theorem magnetic anisotropy, continued from the converged state, 2 runs (24 atoms, 50 k-points, spin-polarised): 3.8 min and 11 min (400-point k-mesh for the non-self-consistent bands) on 8 vCPUs (Intel Xeon).", "Together these used 2.1 vCPU-hours."]}}